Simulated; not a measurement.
{"formula": "Nb3Al", "space_group": "Pm-3n", "property": "relaxed structure and ground state", "method": {"name": "vdW-DF3-opt2", "program": "VASP 6.6.1", "in_general": "The crystal is relaxed with density functional theory in VASP, a plane-wave PAW code, using vdW-DF3-opt2, a nonlocal van der Waals functional, with spin. DFT starts from a learned potential's guess (PET-MAD or PET-OMat) where that lies near the starting structure, and from the starting structure too where the guess goes far. A few collinear magnetic orders are tried wherever a moment survives, and the relaxation keeps the starting symmetry unless such an order lowers it. All this is at 0 K, for perfectly ordered crystals, without zero-point energy, spin–orbit coupling or a Hubbard U. VASP gives the energies, forces and stresses, and our own optimiser moves the atoms and the cell, with the stress corrected for the finite cutoff."}, "values": {"volume_Å3_per_atom": 17.22, "density_g_per_cm3": 7.37, "formation_energy_eV_per_atom": -0.173, "band_gap_eV": 0.0, "magnetic_order": "none"}, "structure": {"cell": {"a": 5.165}, "sites": [["Nb", "6c", 0.25, 0, 0.5], ["Al", "2a", 0, 0, 0]], "relaxed_in": "vdW-DF3-opt2", "starting_structure": "a calculated one from the Materials Project", "before_relaxation": {"space_group": "Pm-3n", "cell": {"a": 5.207}, "sites": [["Nb", "6c", 0.25, 0, 0.5], ["Al", "2a", 0, 0, 0]]}}, "notes_on_the_results": {"notes": ["Relaxed Nb₃Al: space group Pm-3n, 8 atoms in the primitive cell, 17.22 Å³ per atom, 7.37 g/cm³", "Neighbours: Nb has 10 Nb (2 at 2.58 and 8 at 3.16 Å) and 4 Al at 2.89 Å. Al has 12 Nb at 2.89 Å [icosahedron].", "Formation energy: −0.173 eV per atom, from bcc Nb (space group Im-3m) and fcc Al (space group Fm-3m).", "Magnetism: no moments. No lower state came from starting with parallel or opposed spins.", "Band gap (vdW-DF3-opt2): none, so it is a metal. The density of states at the Fermi level, averaged over about 0.1 eV, is 1.65 per eV per atom."]}, "run_times": {"this_calculation": ["VASP, vdW-DF3-opt2 single point, 6 runs (8 atoms): from 29 s (32 k-points, spin-polarised, light settings) to 94 s (256 k-points, light settings) on 16 vCPUs, summing to 5.9 min.", "VASP, vdW-DF3-opt2 single point, 3 runs (16 atoms, 128 k-points, spin-polarised, light settings): 2.2 to 3.0 min each on 32 vCPUs, summing to 8.2 min.", "The learned potential PET-OMat, finite-difference Hessian to precondition DFT's relaxation (8 atoms): 11 s on 4 vCPUs (AMD EPYC).", "VASP, vdW-DF3-opt2 relaxation (8 atoms, 128 k-points, 3 steps): 89 s on 16 vCPUs (Intel Xeon).", "VASP, vdW-DF3-opt2 single point with band energies (8 atoms, 500 k-points, bands at 44 k-points): 57 s on 16 vCPUs (AMD EPYC).", "Together these used 6.6 vCPU-hours."]}}